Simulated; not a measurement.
{"formula": "PbPuCl6", "space_group": "R-3", "property": "magnetic ground state among collinear orders", "method": {"name": "r²SCAN+U (U = 1 eV on Pu)", "program": "dft", "known_error": "Our tests don't give its error for the magnetic order of a compound of Np or Pu, and it can choose the wrong order, or give one to a crystal that really has none."}, "notes": ["The moments are spins alone, and a site's is that within a sphere whose radius is about 0.4 of its atom's shortest bond.", "The values with spin–orbit coupling rest on a further run, with no atom moved and the spins started along c. All the others leave it out. A small change in an actinide's spin doesn't show that the coupling matters little.", "The moments on plutonium are the spins alone, without the orbital moment, which opposes the spin and is usually as large or larger. The real moments on plutonium, and their order, may be quite different, or they may vanish."], "caution": "Some of these results are doubtful; see the notes after them.", "structure": {"cell": {"a": 6.652, "c": 19.31}, "sites": [["Pb", "3a", 0, 0, 0], ["Pu", "3b", 0, 0, 0.5], ["Cl", "18f", 0.0196, 0.3249, 0.4195]], "relaxed_in": "r²SCAN+U (U = 1 eV on Pu)", "starting_structure": "a calculated one from the Open Quantum Materials Database"}, "values": {"magnetic_order": "ferromagnetic", "kind_of_order_is_decided_in_this_method": false, "net_moment_μB_per_formula_unit": 4.0, "magnetisation_T": 0.19, "site_moments_μB": {"Pu": 3.88}, "with_spin_orbit": {"sizes_of_spin_moments_μB": {"Pu": 3.69}, "net_spin_moment_μB_per_formula_unit": 3.84}, "without_it_on_the_same_k_points": {"sizes_of_spin_moments_μB": {"Pu": 3.88}, "net_spin_moment_μB_per_formula_unit": 4.0}, "list_of_orders": [{"order": "spins opposed in 2/3 of the Pu–Pu pairs at 6.65 Å and 2/3 at 7.50 Å", "energy_meV_per_magnetic_atom": -0.3}, {"order": "spins opposed in none of the Pu–Pu pairs at 6.65 Å and all at 7.50 Å", "energy_meV_per_magnetic_atom": -0.1}, {"order": "spins opposed in 2/3 of the Pu–Pu pairs at 6.65 Å and 1/3 at 7.50 Å", "energy_meV_per_magnetic_atom": -0.1}, {"order": "parallel spins", "energy_meV_per_magnetic_atom": 0}]}, "ground_state": {"method": "r²SCAN+U", "program": "dft", "energy_above_hull_meV_per_atom": 11}, "notes_on_the_results": {"notes": ["By their coarse meshes of k-points, the list's energies can be several meV off.", "The lowest orders that were compared lie within 1 meV per magnetic atom of each other, so in this method the crystal would order only below about 10 K, if at all, unless other pairs of spins couple more strongly.", "The magnetic order is undecided, since the lowest states are too close to rank with confidence. One of them has opposed spins and no net moment, and the values are for another.", "This is the lowest state found from four collinear starts. The list's distances and energies, per Pu, are from rougher runs with fewer k-points, on the structure relaxed from parallel spins. With the full k-points, and relaxed only where that promised a gain, the best other state lies 0.3 meV per Pu higher. The gap depends on the order: in r²SCAN+U and on the same k-points, another state, with opposed spins and no net moment, has a gap that is 0.13 eV wider. In the rougher runs, an opposed order at −0.1 meV per Pu has a gap in r²SCAN+U that is 0.21 eV wider than parallel spins'.", "The electrons with a U may settle in several states, and this is the lowest that a search found in this cell."]}}